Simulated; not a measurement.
{"series": "added S (1/8 for each (1×1) cell), on bare B2 (110) faces of the class: metal", "what_changes": "the material, and with it the slab's cell and thickness", "about": "These values are gathered from the members' own records, and the series may have further members that aren't given here. A pair of members is compared in the methods that have both. The methods disagree on it if two put it in opposite orders, each by more than any stated margin, and it's otherwise too close to tell if one is within that margin. Signs are counted likewise. A percentage is null where the mean size is within the margin. Agreement between methods doesn't show that they're right.", "quantities": [{"quantity": "the mean energy of 1/2 S₂(g) → S(surface), in eV", "methods_and_checks": ["r²SCAN+rVV10, on the lowest structures that a search on learned potentials and DFT's relaxations found. A mean or a change counts from the starting surface. RPBE and rev-vdW-DF2 are single points on the r²SCAN+rVV10 structures and lattice, and of those only rev-vdW-DF2 has dispersion. The cell keeps the untreated lattice, so a modified layer can be strained. Energies have no zero-point, thermal or spin–orbit terms, and none is a barrier. Against measurements, r²SCAN+rVV10 overbound atoms on metals by a mean 12% of their bonds (28% for halogens), where RPBE erred by 5%, and its shifts of levels were off by 38%. Both missed our marks."], "members": [{"member": "bare NiAl(110), at 1.1 per nm²", "note": "The added atoms lie on the surface, and break none of its back bonds.", "r²SCAN+rVV10": -2.67, "RPBE": -1.99, "rev-vdW-DF2": -2.46}, {"member": "bare RuAl(110), at 1.0 per nm²", "note": "The added atoms lie on the surface, and break none of its back bonds. Its own record lists a doubt.", "r²SCAN+rVV10": -3.05, "RPBE": -2.4, "rev-vdW-DF2": -2.89}], "agreement": {"margin": 0.03, "all methods": {"on_each_member's_sign": {"agree": 2, "disagree": 0}, "on_each_pair's_order": {"agree": 1, "disagree": 0}}, "RPBE against r²SCAN+rVV10": {"on_each_member's_sign": {"agree": 2, "disagree": 0}, "on_each_pair's_order": {"agree": 1, "disagree": 0}, "mean_difference": 0.665, "mean_absolute_difference_as_percent_of_the_mean_size": 23.3, "mean_absolute_difference_in_changes_between_members_as_percent_of_their_mean_size": 7.9}, "rev-vdW-DF2 against r²SCAN+rVV10": {"on_each_member's_sign": {"agree": 2, "disagree": 0}, "on_each_pair's_order": {"agree": 1, "disagree": 0}, "mean_difference": 0.185, "mean_absolute_difference_as_percent_of_the_mean_size": 6.5, "mean_absolute_difference_in_changes_between_members_as_percent_of_their_mean_size": 13.2}}}, {"quantity": "the change of the work function, in eV", "methods_and_checks": ["r²SCAN+rVV10, on the lowest structures that a search on learned potentials and DFT's relaxations found. A mean or a change counts from the starting surface. RPBE and rev-vdW-DF2 are single points on the r²SCAN+rVV10 structures and lattice, and of those only rev-vdW-DF2 has dispersion. The cell keeps the untreated lattice, so a modified layer can be strained. Energies have no zero-point, thermal or spin–orbit terms, and none is a barrier. Against measurements, r²SCAN+rVV10 overbound atoms on metals by a mean 12% of their bonds (28% for halogens), where RPBE erred by 5%, and its shifts of levels were off by 38%. Both missed our marks."], "members": [{"member": "bare NiAl(110), at 1.1 per nm²", "r²SCAN+rVV10": 0.06, "RPBE": 0.06, "rev-vdW-DF2": 0.07}, {"member": "bare RuAl(110), at 1.0 per nm²", "note": "Its own record lists a doubt.", "r²SCAN+rVV10": 0.11, "RPBE": 0.12, "rev-vdW-DF2": 0.11}], "agreement": {"margin": 0.03, "all methods": {"on_each_member's_sign": {"agree": 2, "disagree": 0}, "on_each_pair's_order": {"agree": 1, "disagree": 0}}, "RPBE against r²SCAN+rVV10": {"on_each_member's_sign": {"agree": 2, "disagree": 0}, "on_each_pair's_order": {"agree": 1, "disagree": 0}, "mean_difference": 0.005, "mean_absolute_difference_as_percent_of_the_mean_size": 5.9, "mean_absolute_difference_in_changes_between_members_as_percent_of_their_mean_size": 20.0}, "rev-vdW-DF2 against r²SCAN+rVV10": {"on_each_member's_sign": {"agree": 2, "disagree": 0}, "on_each_pair's_order": {"agree": 1, "disagree": 0}, "mean_difference": 0.005, "mean_absolute_difference_as_percent_of_the_mean_size": 5.9, "mean_absolute_difference_in_changes_between_members_as_percent_of_their_mean_size": 20.0}}}]}